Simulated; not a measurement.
{"formula": "CoPdZn6", "space_group": "P4/mmm", "property": "magnetic ground state among collinear orders", "method": {"name": "r²SCAN", "program": "dft", "known_error": "On metals of V to Ni other than oxides and halides in our tests, it told rightly whether a magnet has a net moment or is an antiferromagnet in 82 of 96, made strong magnets' net moments 14% too large on average, and gave moments to 13 of 22 that have no magnetic order. Its competing phases and elements may have used any of our builds. Put on one zero, their energies agreed within 0.13 meV per atom in nine of ten, but about one magnetic run in fifty ended in another state."}, "notes": ["The moments are spins alone, and a site's is that within a sphere whose radius is about 0.4 of its atom's shortest bond.", "r²SCAN puts the magnetic metals Cr, Fe and Co too low in energy beside many of their compounds, so one that has been made can seem unstable, most of all where that element is among its competing phases.", "Plain r²SCAN's moments in the antiferromagnetic metals that we tested were about right where the measured ones are large, but 1 to 2 μB too high where those are about 2 μB or less. Plain r²SCAN also gives moments, small or large, to many metals that have no magnetic order."], "caution": "Some of these results are doubtful; see the notes after them.", "structure": {"cell": {"a": 3.858, "c": 7.175}, "sites": [["Co", "1a", 0, 0, 0], ["Pd", "1b", 0, 0, 0.5], ["Zn", "1c", 0.5, 0.5, 0], ["Zn", "1d", 0.5, 0.5, 0.5], ["Zn", "4i", 0, 0.5, 0.2392]], "relaxed_in": "r²SCAN", "starting_structure": "a calculated one from the Alexandria database"}, "values": {"magnetic_order": "antiferromagnetic", "kind_of_order_is_decided_in_this_method": true, "net_moment_μB_per_formula_unit": 0.0, "site_moments_μB": {"Co": [1.53, -1.53]}, "list_of_orders": [{"order": "the ground state's order (spins opposed in all of the Co–Co pairs at 3.90 Å and all at 7.03 Å)", "energy_meV_per_magnetic_atom": -61}, {"order": "spins opposed in all of the Co–Co pairs at 3.90 Å and none at 7.03 Å", "energy_meV_per_magnetic_atom": -44}, {"order": "spins opposed in none of the Co–Co pairs at 3.90 Å and all at 7.03 Å", "energy_meV_per_magnetic_atom": -12.7}, {"order": "parallel spins", "energy_meV_per_magnetic_atom": 0}]}, "ground_state": {"method": "r²SCAN", "program": "dft", "energy_above_hull_meV_per_atom": 46}, "notes_on_the_results": {"notes": ["By their coarse meshes of k-points, the list's energies can be several meV off.", "Spins are opposed in all of the Co–Co pairs at 3.86 Å and in none at 5.46 Å. The spins form alternating (111) layers, 2.5 Å apart.", "This is the lowest state found from seven collinear starts. The list's distances and energies, per Co, are from rougher runs with fewer k-points, on the structure relaxed from parallel spins. With the two compared states relaxed and with the full k-points, this state lies 16.2 meV per Co below parallel spins. The list leaves out further states, from +48 up.", "The list's differences are far larger than the final runs', so its states probably have other fillings of the orbitals, and those differences aren't couplings of the spins."]}}